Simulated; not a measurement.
{"formula": "LiCoGaF6", "space_group": "P4_2nm", "property": "effective masses", "method": {"name": "r²SCAN+U without spin–orbit coupling or phonons, as the bare bands' conductivity masses, averaged over each edge's carriers at 300 K", "program": "The DFT code and BoltzTraP2 26.3.1"}, "notes": ["A carrier's mass is the harmonic mean over directions.", "The distance to the next band is the least at one k-point, among the states within 0.1 eV of the edge.", "The masses are averaged over magnetic domains.", "The moments are held in their order, which a real crystal may have lost at 300 K. Another order, even of nearly the same energy, can halve or double a heavy mass.", "Values are capped at 50 mₑ. A heavier mass is only rough, and the interpolation's noise can make it far too light.", "These masses can depend strongly on the U, and with the same U two codes differed by a quarter in one of our tests. Real carriers in such a crystal may hop as small polarons, which are left out.", "The remaining notes are on the crystal's structure and ground state.", "In our tests on five chlorides and bromides, the gap in r²SCAN with a U was up to 1.5 eV too narrow. We have tested no fluoride, whose gap may be several eV too narrow.", "r²SCAN+U can choose the wrong magnetic order, or give one to a crystal that really has none."], "caution": "Some of these results are doubtful; see the notes after them.", "values": {"electron_mass_mₑ": "over 50", "electron_masses_by_direction_mₑ": {"in the ab plane": "over 50", "along c": "over 50"}, "electron_density_of_states_mass_mₑ": 45, "effective_density_of_conduction_states_at_300_K_per_cm3": 7.6e+21, "distance_to_the_next_conduction_band_of_its_spin_eV": 0.0, "hole_mass_mₑ": "over 50", "hole_masses_by_direction_mₑ": {"in the ab plane": "over 50", "along c": "over 50"}, "hole_density_of_states_mass_mₑ": 33, "effective_density_of_valence_states_at_300_K_per_cm3": 4.7e+21, "distance_to_the_next_valence_band_of_its_spin_eV": 0.0}, "structure": {"cell": {"a": 4.622, "c": 9.08}, "sites": [["Li", "2a", 0, 0, 0], ["Co", "2a", 0, 0, 0.3296], ["Ga", "2a", 0, 0, 0.6647], ["F", "4c", 0.1932, 0.1932, 0.5087], ["F", "4c", 0.1912, 0.1912, 0.8224], ["F", "4c", 0.2096, 0.2096, 0.1626]], "relaxed_in": "r²SCAN+U (U = 2.3 eV on Co)", "starting_structure": "a calculated one from the Alexandria database"}, "ground_state": {"method": "r²SCAN+U", "program": "dft", "energy_above_hull_meV_per_atom": 0, "magnetic_order": "antiferromagnetic", "kind_of_order_is_decided_in_this_method": false}, "notes_on_the_results": {"notes": ["Electrons: 760 mₑ in the ab plane and 720 along c, with a harmonic mean of 750. Their density-of-states mass, with all bands and valleys, is 44.9 mₑ. Two bands of one spin meet at the edge, to within 5 meV.", "Holes: 69 mₑ in the ab plane and 1600 along c, with a harmonic mean of 100. Their density-of-states mass, with all bands and valleys, is 32.5 mₑ. At the edge's own wavevector, the next band of its spin lies 0.01 eV lower. Among the states within 0.1 eV of the edge, that vertical distance falls to zero.", "The magnetic cell is twice as large as the crystal's primitive cell. That folds the bands, so the next band can be the same one, brought from another wavevector.", "The interpolation failed our checks on a uniform k-mesh of 160 points, so these masses are from one of 400, with any finer points near the band edges.", "The remaining notes are on the crystal's structure and ground state.", "The magnetic order is undecided, since the lowest states are too close to rank with confidence."], "on_the_method": {"known_error": "We have no test on magnets or on bands as narrow as its electrons' and holes', whose masses depend strongly on the functional and the U, and whose real carriers often hop as small polarons."}}, "run_times": {"this_property": ["r²SCAN+U single point with band energies, 10 runs (36 atoms, 96 k-points, spin-polarised): from 56 s (bands at 2 k-points) to 7.1 min (bands at 320 k-points) on 16 vCPUs, summing to 30 min.", "BoltzTraP2, band interpolation and Boltzmann transport, 2 runs (36 atoms, 12 bands): 4 s (53 irreducible k-points) and 4 s (123 irreducible k-points) on 4 vCPUs (AMD EPYC).", "Together these used 7.9 vCPU-hours."]}}